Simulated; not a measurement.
{"formula": "GdMnGe2O7", "space_group": "Cmme", "property": "effective masses", "method": {"name": "r²SCAN+U without spin–orbit coupling or phonons, as the bare bands' conductivity masses, averaged over each edge's carriers at 300 K", "program": "The DFT code and BoltzTraP2 26.3.1"}, "notes": ["A carrier's mass is the harmonic mean over directions.", "The distance to the next band is the least at one k-point, among the states within 0.1 eV of the edge.", "Spin–orbit coupling on its heavy atoms can change the masses markedly.", "The moments are held in their order, which a real crystal may have lost at 300 K. Another order, even of nearly the same energy, can halve or double a heavy mass.", "These masses can depend strongly on the U, and with the same U two codes differed by a quarter in one of our tests. Real carriers in such a crystal may hop as small polarons, which are left out.", "Coordinates of k are in the reciprocal axes of the conventional cell.", "The remaining notes are on the crystal's structure and ground state.", "In our tests on oxides, the gap in r²SCAN with a U missed measured ones by 0.5 eV on average, and was about as often too wide as too narrow.", "r²SCAN+U can choose the wrong magnetic order, or give one to a crystal that really has none."], "caution": "Some of these results are doubtful; see the notes after them.", "values": {"electron_mass_mₑ": 11, "electron_masses_by_direction_mₑ": {"along c": 4.9, "along a": 24, "along b": 44}, "electron_density_of_states_mass_mₑ": 14, "effective_density_of_conduction_states_at_300_K_per_cm3": 1.3e+21, "conduction_bottom_at": "near k = (0.21, 0.92, 0.4)", "distance_to_the_next_conduction_band_of_its_spin_eV": 1.7, "hole_mass_mₑ": 2.3, "hole_masses_by_direction_mₑ": {"along c": 1.4, "along b": 2.1, "along a": 11}, "hole_density_of_states_mass_mₑ": 3.8, "effective_density_of_valence_states_at_300_K_per_cm3": 1.8e+20, "valence_top_at": "zone-boundary point k = (0, 1, 0)", "distance_to_the_next_valence_band_of_its_spin_eV": 0.14}, "structure": {"cell": {"a": 7.867, "b": 13.531, "c": 4.751}, "sites": [["Gd", "4a", 0.25, 0, 0], ["Mn", "4e", 0.25, 0.25, 0], ["Ge", "8m", 0, 0.137, 0.4802], ["O", "4g", 0, 0.25, 0.685], ["O", "8m", 0, 0.0468, 0.7391], ["O", "16o", 0.1726, 0.1459, 0.2421]], "relaxed_in": "r²SCAN+U (U = 1.7 eV on Mn)", "starting_structure": "a calculated one from the Materials Project"}, "ground_state": {"method": "r²SCAN+U", "program": "dft", "energy_above_hull_meV_per_atom": 0, "magnetic_order": "antiferromagnetic", "kind_of_order_is_decided_in_this_method": false}, "notes_on_the_results": {"notes": ["The gap of these bands, 2.12 eV, is well under HSE06's, 3.60, but HSE06 can overstate the gaps of such compounds, so either may be the nearer.", "The remaining notes are on the crystal's structure and ground state.", "The magnetic order is undecided, since the lowest states are too close to rank with confidence."], "on_the_method": {"known_error": "We have no test on magnets or on bands as narrow as its electrons', whose masses depend strongly on the functional and the U, and whose real carriers often hop as small polarons."}}, "run_times": {"this_property": ["r²SCAN+U single point with band energies, 6 runs (22 atoms, 160 k-points, spin-polarised): from 37 s (bands at 1 k-point) to 2.0 min (bands at 320 k-points) on 16 vCPUs (AMD EPYC), summing to 9.3 min.", "BoltzTraP2, band interpolation and Boltzmann transport (22 atoms, 10 bands, 594 irreducible k-points): 10 s on 4 vCPUs (AMD EPYC).", "Together these used 2.5 vCPU-hours."]}}